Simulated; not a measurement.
{"formula": "SrNb4O11", "space_group": "P6_322", "property": "Seebeck coefficient against doping and temperature", "of": {"carriers": "holes"}, "method": {"name": "Boltzmann equation at a constant relaxation time, on HSE06's bands with spin–orbit coupling, as our own script fitted them to its levels and r²SCAN's", "program": "The DFT code and BoltzTraP2 26.3.1", "known_error": "In our only tests with gaps over 1 eV in r²SCAN, on three oxides and TiCoSb, whose gaps reach 2.2 eV, it fell short of all 14 measured coefficients, typically by a third. Our checks add no k-points between the lines that a note describes, so a value can occasionally be off by several times what they show, above all where many bands cross near an edge, as in a supercell."}, "notes": ["Each mass is that of one parabolic band with as many holes and the same conductivity or Seebeck coefficient.", "The values without an axis are for grains of all orientations side by side.", "While one sign of carrier conducts, the coefficient depends on how the relaxation time changes with energy, and not on its length. The second set of values has scattering in proportion to the density of states, which in doped crystals missed measurements by more, nearly always falling short, and sometimes had the wrong sign.", "Doping only moves the Fermi level in the static crystal's bands, which is crude at 10²¹ per cm³. Phonon drag and polarons are left out, and whether the crystal can be so doped or so heated isn't calculated.", "The remaining notes are on the crystal's structure and ground state.", "In a wide-gap oxide of Ti, V, Nb, Ta, Mo or W, the gap in r²SCAN is typically 0 to 15% below the measured edge of absorption, by our tests."], "caution": "Some of these results are doubtful; see the notes after them.", "values": {"net_doping_per_cm3": [1e+18, 1e+19, 1e+20, 1e+21], "seebeck_coefficient_microvolt_per_K": {"300 K": [614, 419, 246, 137], "600 K": [766, 568, 373, 193], "900 K": [812, 613, 416, 221]}, "seebeck_coefficient_with_scattering_by_density_of_states_microvolt_per_K": {"300 K": [494, 297, 115, 55], "600 K": [642, 445, 253, 111], "900 K": [723, 525, 329, 153]}, "seebeck_coefficient_by_axis_microvolt_per_K": {"a": {"300 K": [623, 428, 254, 139], "600 K": [768, 570, 375, 191], "900 K": [808, 610, 412, 216]}, "c": {"300 K": [545, 349, 167, 94], "600 K": [736, 539, 349, 215], "900 K": [856, 658, 462, 287]}}, "conductivity_over_relaxation_time_1e18_per_ohm_m_s": {"300 K": [0.011, 0.1, 0.93, 6.9], "600 K": [0.0073, 0.072, 0.71, 6.5], "900 K": [0.0058, 0.058, 0.58, 5.4]}, "conductivity_over_relaxation_time_by_axis_1e18_per_ohm_m_s": {"a": {"300 K": [0.014, 0.14, 1.3, 9.9], "600 K": [0.01, 0.1, 1.0, 9.3], "900 K": [0.0082, 0.082, 0.81, 7.6]}, "c": {"300 K": [0.0035, 0.034, 0.26, 0.89], "600 K": [0.0014, 0.014, 0.13, 1.0], "900 K": [0.0012, 0.012, 0.12, 1.1]}}, "fermi_level_below_the_valence_band_top_eV": {"300 K": [-0.11, -0.05, 0.01, 0.1], "600 K": [-0.31, -0.19, -0.07, 0.06], "900 K": [-0.54, -0.36, -0.18, 0.01]}, "conductivity_mass_in_electron_masses": {"300 K": [2.7, 2.7, 3.0, 4.1], "600 K": [3.9, 3.9, 4.0, 4.3], "900 K": [4.8, 4.8, 4.9, 5.2]}, "seebeck_mass_in_electron_masses": {"300 K": [2.6, 2.6, 3.0, 5.4], "600 K": [4.1, 4.1, 4.2, 4.5], "900 K": [3.9, 3.9, 3.9, 3.8]}, "highest_power_factor_over_relaxation_time_1e10_W_per_m_K2_s": {"300 K": 13, "600 K": 24, "900 K": 27}, "doping_at_that_power_factor_per_cm3": {"300 K": 1e+21, "600 K": 1e+21, "900 K": 1e+21}, "seebeck_coefficient_at_that_power_factor_microvolt_per_K": {"300 K": 137, "600 K": 193, "900 K": 221}, "gap_of_these_bands_eV": 4.14}, "structure": {"cell": {"a": 6.28, "c": 12.35}, "sites": [["Sr", "2c", "1/3", "2/3", 0.25], ["Nb", "2d", "1/3", "2/3", 0.75], ["Nb", "6g", 0.6446, 0, 0], ["O", "4f", "1/3", "2/3", 0.0346], ["O", "6g", 0.2425, 0, 0], ["O", "12i", 0.0626, 0.4367, 0.6538]], "relaxed_in": "r²SCAN", "starting_structure": "a guess, made by putting other elements into another crystal's structure, and relaxing or resizing it with learned potentials"}, "ground_state": {"method": "r²SCAN", "program": "dft", "energy_above_hull_meV_per_atom": 0, "magnetic_order": "none"}, "notes_on_the_results": {"notes": ["The bands are r²SCAN's, corrected by a fit to HSE06's own levels at 36 k-points. Near the edges the fit misses a point that is left out of it by about 2 meV, on average.", "The bands have a gap of 4.14 eV, against a gap of 3.16 eV in r²SCAN with spin–orbit coupling.", "The sums count the calculated bands' states within 1.2 eV of the band edges, with BoltzTraP2's limit on the Fermi function's argument (fd._FD_XMAX) set to 60. For the second set, our script finds the mean squared velocity at each energy in bins of 0.005 meV, on up to eight randomly shifted k-meshes.", "BoltzTraP2 interpolated the bands from 259 k-points that symmetry leaves distinct, and misses further points near the edges by about 2 meV. The crystal's lattice planes lie up to 12.4 Å apart, so each k-point near a band edge was put on a line of 12 across the zone, at right angles to those planes. As a check, the sums were repeated with lines of half as many, and with a Fourier series that is smoother from one line to the next, each time with other random shifts. That changes the given tables of Seebeck coefficients and conductivities by 3% or less, with a coefficient's size taken as at least 86 μV/K and at most 500.", "The highest power factor is sought among the dopings of 10¹⁷ to 10²¹ per cm³ that give the coefficient the carriers' own sign, and leave the Fermi level within 0.5 eV of the gap. At 300, 600 and 900 K it is still rising at one of those limits."]}, "run_times": {"this_property": ["r²SCAN+SOC single point with band energies, 6 runs (32 atoms, 32 k-points): from 24 s (bands at 4 k-points) to 79 s (bands at 56 k-points) on 16 vCPUs (AMD EPYC), summing to 5.4 min.", "Gaussian-process model of a hybrid's correction to the bands, 3 runs: 1 to 2 s each on 4 vCPUs (Intel Xeon), summing to 5 s.", "HSE06+SOC single point with band energies, 5 runs (32 atoms, 18 k-points, bands at 6 k-points, light settings): 6.3 to 11 min each on 16 vCPUs (AMD EPYC), summing to 44 min.", "r²SCAN+SOC single point with band energies, 3 runs (32 atoms, 32 k-points, bands at 55 k-points): 1.8 to 6.5 min each on 16 vCPUs (Intel Xeon), summing to 11 min.", "BoltzTraP2, band interpolation and Boltzmann transport, 3 runs (32 atoms, 62 bands): from 50 s to 55 s (both of those: 259 irreducible k-points) on 4 vCPUs (AMD EPYC), summing to 2.6 min.", "Together these used 16 vCPU-hours."]}}